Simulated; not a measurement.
{"formula": "Sr2CaGa4", "space_group": "Immm", "property": "orbital make-up of the electronic states", "method": {"name": "r²SCAN, with Löwdin's projections of the states", "program": "our DFT code", "known_error": "In our tests on 61 crystals, our DFT code and VASP agreed within 0.05 eV on a centre and 1 point on a share nine times in ten, but another choice of orbitals often changes a share by 10 to 60% of itself, and typically moves a centre by 0.1 eV, or by 0.3 for an early metal's d and 0.7 for a metal's p."}, "notes": ["Our DFT code projects the states on free atoms' orbitals, made orthogonal by Löwdin's method, and our own script averages over energy, so counts and shares are approximate.", "A shell's centre is the mean energy of the middle 80% of its filled states, over all its element's atoms, and its marks are the means around their 10% and 90% points. Its count includes its share of the bonds, so a formally empty shell has one too.", "Energies are from the Fermi level, and states are counted down to −17 eV. A shell may have gaps between its marks, so its centre is a mean and needn't be a level. Weight in a distant band can pull a mark far out, and the centre too.", "Densities of states are of both spins, and are converged to about 5%, except beside narrow peaks and in dips. Those at the Fermi level are averaged over about 0.1 eV, so beside a steep edge they take in its tail.", "The rest of the states lies in shells that aren't named, such as most elements' outer s, or in no orbital, as between the atoms. Most metals' empty p shells aren't projected on, so their neighbours' counts and shares take in part of that weight.", "The empty d shells of Sr and Ca are projected on for the shares, and not for the counts.", "The d shells of Sr and Ca are wide enough to take in part of the neighbours' states, so their weight at the Fermi level can be too high."], "structure": {"cell": {"a": 4.323, "b": 4.601, "c": 19.443}, "sites": [["Sr", "4i", 0, 0, 0.1815], ["Ca", "2b", 0, 0.5, 0.5], ["Ga", "4i", 0, 0, 0.37], ["Ga", "4j", 0.5, 0, 0.4372]], "relaxed_in": "r²SCAN", "starting_structure": "a calculated one from the Alexandria database"}, "values": {"filled_shells": {"Ga 4s": {"electrons_per_atom": 1.2, "centre_eV": -6.16, "lower_mark_eV": -8.4, "upper_mark_eV": -2.5}, "Ga 4p": {"electrons_per_atom": 2.7, "centre_eV": -1.85, "lower_mark_eV": -6.0, "upper_mark_eV": -0.3}}, "states_at_the_fermi_level_per_eV_per_atom": 0.55, "mean_states_per_eV_per_atom_in_ranges_from_the_fermi_level": {"−1.5 to 0 eV": 0.63, "−0.3 to 0 eV": 0.65, "0 to 0.3 eV": 0.46, "0 to 1.5 eV": 0.47}, "shares_at_the_fermi_level_percent": {"Ga 4p": 62, "Sr 4d": 22, "Ca 3d": 10, "Ga 4s": 1, "the rest": 4}, "states_at_the_fermi_level_per_eV_per_atom_of_its_element": {"Sr 4d": 0.44, "Ca 3d": 0.4, "Ga 4s": 0.006, "Ga 4p": 0.6}}, "ground_state": {"method": "r²SCAN", "program": "our DFT code", "energy_above_hull_meV_per_atom": 34, "magnetic_order": "none"}, "notes_on_the_results": {"notes": ["Within 1.5 eV of the Fermi level the density of states, per eV and atom and averaged over about 0.1 eV, is highest (0.95) at −0.65 eV. It stays above half of that from −0.97 to +0.08 eV. Within 1.5 eV of the Fermi level it is lowest (0.30) at +0.50 eV."]}, "run_times": {"this_property": ["Our DFT code, r²SCAN single point with density of states, 2 runs (7 atoms, 9×9×9 k-mesh, 16×16×16 k-mesh for the density of states): 33 to 36 s each on 16 vCPUs (AMD EPYC).", "Of these, the runs added for the analysis of the shells (methods run: r²SCAN) used 9.6 vCPU-minutes.", "Of these, the runs added for the analysis of the Fermi level (methods run: r²SCAN) used 8.8 vCPU-minutes.", "A calculation may also rest on runs that weren't added for it."]}}